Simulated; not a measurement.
{"formula": "Ge7Si9", "space_group": "Pm", "property": "spin–orbit splittings at the band edges", "method": {"name": "r²SCAN with spin–orbit coupling", "program": "dft", "known_error": "In our tests on 11 semiconductors with no atom heavier than tellurium, r²SCAN's split-off energies were typically 5% under the measured ones (in Carrier and Wei, arXiv:cond-mat/0403409), while its gaps are usually too narrow, and its spin splittings have had only one test against measurement (Sakano et al., arXiv:1205.3005)."}, "notes": ["The bands, and so the gap, were made self-consistent with spin–orbit coupling, with no atom moved.", "Coordinates of k are in the reciprocal axes of the conventional cell."], "structure": {"cell": {"a": 5.534, "b": 3.914, "c": 31.312, "beta": 89.98}, "sites": [["Ge", "1a", 0, 0, 0], ["Ge", "1a", -0.0007, 0, 0.2492], ["Ge", "1a", -0.0011, 0, 0.5006], ["Ge", "1a", -0.0005, 0, 0.7494], ["Ge", "1a", 0.7393, 0, 0.3125], ["Ge", "1a", 0.7395, 0, 0.5642], ["Ge", "1a", 0.751, 0, 0.0647], ["Ge", "1a", 0.7498, 0, 0.814], ["Ge", "1a", 0.9892, 0, 0.3768], ["Ge", "1b", 0.2397, 0.5, 0.8778], ["Ge", "1b", 0.24, 0.5, 0.6261], ["Ge", "1b", 0.2502, 0.5, 0.3763], ["Ge", "1b", 0.489, 0.5, 0.0646], ["Ge", "1b", 0.4895, 0.5, 0.813], ["Si", "1a", 0.7399, 0, 0.4392], ["Si", "1a", 0.7406, 0, 0.9384], ["Si", "1a", 0.7417, 0, 0.1875], ["Si", "1a", 0.7403, 0, 0.6878], ["Si", "1a", 0.9883, 0, 0.6268], ["Si", "1a", 0.9896, 0, 0.8776], ["Si", "1a", 0.9987, 0, 0.1275], ["Si", "1b", 0.2414, 0.5, 0.1279], ["Si", "1b", 0.2506, 0.5, 0.0006], ["Si", "1b", 0.2496, 0.5, 0.7493], ["Si", "1b", 0.2508, 0.5, 0.25], ["Si", "1b", 0.25, 0.5, 0.5007], ["Si", "1b", 0.4897, 0.5, 0.3122], ["Si", "1b", 0.4886, 0.5, 0.563], ["Si", "1b", 0.4982, 0.5, 0.1883], ["Si", "1b", 0.4989, 0.5, 0.4394], ["Si", "1b", 0.4983, 0.5, 0.6882], ["Si", "1b", 0.4992, 0.5, 0.9395]], "relaxed_in": "r²SCAN", "starting_structure": "a calculated one from the Open Quantum Materials Database"}, "values": {"r²SCAN_gap_without_the_coupling_eV": 0.66, "r²SCAN_gap_with_the_coupling_eV": 0.62, "valence_top_at": "Γ", "conduction_bottom_at": "near k = (0, 0.44, 0.5)", "valence_spin_splitting_meV": 0, "valence_spin_splitting_coefficient_α_eV_Å": "under 0.05", "conduction_spin_splitting_meV": 2}, "ground_state": {"method": "r²SCAN", "program": "dft", "energy_above_hull_meV_per_atom": 8, "magnetic_order": "none"}, "notes_on_the_results": {"notes": ["Without the coupling, neither edge is a threefold level that lies clear of the other bands, so no split-off energy is given.", "Spins at the valence edge: the band's two branches lie within 1 meV of each other. Near Γ they have no splitting that is linear in k, or one with a coefficient under 0.05 eV Å.", "Spins at the conduction edge: the band's two branches lie 1.9 meV apart. The edge lies 0.100 Å⁻¹ from the zone-boundary point k = (0, 0.5, 0.5), where time reversal makes them meet, and 73 meV lower than the band there. That is more than the splitting, so the edge has been moved by something else, and no linear coefficient describes it.", "The remaining notes are on the crystal's structure and ground state.", "At its size, the gap in r²SCAN is typically 20 to 40% too narrow, by our tests, and can be under half the real one."]}, "run_times": {"this_property": ["r²SCAN+SOC single point with band energies (32 atoms, 35 k-points, with a search for the band edges over many further k-points): 3.8 min on 16 vCPUs (AMD EPYC)."]}}